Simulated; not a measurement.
{"formula": "Zn3P2", "space_group": "P4_2/nmc", "property": "sound speeds, the Debye temperature, and rough estimates of the thermal conductivity", "method": {"name": "Christoffel's equation for sound, starting from the crystal as relaxed in vdW-DF3-opt2", "program": "VASP 6.6.1", "in_general": "The elastic constants, from strained cells in the ground state's own method, give the speeds and the Debye temperature. Cahill's model gives the conductivity of a glass, and Slack's formula a rough one for the crystal, with no scattering calculated and the anharmonicity guessed from Poisson's ratio. In our test on 51 measured crystals, with r²SCAN's elastic constants, Slack's was typically off by a factor of 2.6, either way. The ground state's own program gives the stresses. Our own scripts fit the elastic constants to them, and apply the published formulas."}, "caution": "Some of these results are doubtful; see the notes after them.", "values": {"longitudinal_sound_speed_of_a_polycrystal_in_km/s": null, "shear_sound_speed_of_a_polycrystal_in_km/s": null, "Debye_mean_of_the_sound_speeds_in_km/s": null, "highest_sound_speed_in_any_direction_in_km/s": null, "lowest_sound_speed_in_any_direction_in_km/s": null, "acoustic_impedance_of_a_polycrystal_in_MRayl": null, "Debye_temperature_from_the_elastic_constants_in_K": null, "least_lattice_thermal_conductivity_at_300_K_by_Cahill's_model_in_W/(m_K)": null, "lattice_thermal_conductivity_at_300_K_by_Slack's_formula_in_W/(m_K)": null}, "structure": {"origin_choice": 2, "cell": {"a": 8.069, "c": 11.352}, "sites": [["Zn", "8g", 0.25, 0.034, 0.1361], ["Zn", "8g", 0.25, 0.5033, 0.3993], ["Zn", "8g", 0.25, 0.5335, 0.8556], ["P", "4c", 0.75, 0.25, 0.0047], ["P", "4d", 0.25, 0.25, 0.4966], ["P", "8f", 0.0042, 0.9958, 0.25]], "relaxed_in": "vdW-DF3-opt2", "starting_structure": "a measured one from the Crystallography Open Database"}, "notes_on_the_results": {"notes": ["Sound, from the elastic constants by VASP's vdW-DF3-opt2: there are no speeds to give.", "Stiffness: a strain of about 1% moves atoms by up to 0.18 Å, too far for the stresses to be taken as linear in it, so there are no reliable elastic constants. The crystal is very soft along that motion, or unstable. Atoms of the site P1 move furthest, one of them roughly along a, under the strain ε₂ = −1%, ε₅ = +1.5% (x along a and y in the plane of a and b).", "A linear fit to the stresses all the same gives, in GPa, C₁₁ = 123, C₁₂ = 27.9, C₁₃ = 48.6, C₃₃ = 98.7, C₄₄ = 26.7, C₆₆ = 25.3 (atoms relaxed under strains of about 1%, x along a and y in the plane of a and b). Hill's mean of those gives a bulk modulus of 66.1 GPa and a shear modulus of 29.5 GPa. These numbers may be far off, and don't count as results."]}, "run_times": {"this_calculation": ["The learned potential PET-OMat, finite-difference Hessian to precondition DFT's relaxation, 4 runs (40 atoms): 12 to 17 s each on 4 vCPUs (Intel Xeon), summing to 57 s.", "VASP, vdW-DF3-opt2 relaxation in a fixed cell for the elastic constants, 4 runs (40 atoms, 245 k-points): from 31 min (3 steps) to 3.7 h (9 steps) on 32 vCPUs (AMD EPYC), summing to 7.8 h.", "Together these used 251 vCPU-hours."]}}